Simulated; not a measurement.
{"formula": "Ni12GeB5", "space_group": "Immm", "property": "orbital make-up of the electronic states", "method": {"name": "r²SCAN, with Löwdin's projections of the states", "program": "our DFT code", "known_error": "In our tests on 61 crystals, our DFT code and VASP agreed within 0.05 eV on a centre and 1 point on a share nine times in ten, but another choice of orbitals often changes a share by 10 to 60% of itself, and typically moves a centre by 0.1 eV, or by 0.3 for an early metal's d and 0.7 for a metal's p."}, "notes": ["Our DFT code projects the states on free atoms' orbitals, made orthogonal by Löwdin's method, and our own script averages over energy, so counts and shares are approximate.", "A shell's centre is the mean energy of the middle 80% of its filled states, over all its element's atoms, and its marks are the means around their 10% and 90% points. Its count includes its share of the bonds, so a formally empty shell has one too.", "Energies are from the Fermi level, and states are counted down to −12 eV, or −17 for Ge 4s, Ge 4p and B 2p. A shell may have gaps between its marks, so its centre is a mean and needn't be a level. Weight in a distant band can pull a mark far out, and the centre too.", "Densities of states are of both spins, and are converged to about 5%, except beside narrow peaks and in dips. Those at the Fermi level are averaged over about 0.1 eV, so beside a steep edge they take in its tail.", "The rest of the states lies in shells that aren't named, such as most elements' outer s, or in no orbital, as between the atoms. Most metals' empty p shells aren't projected on, so their neighbours' counts and shares take in part of that weight."], "values": {"filled_shells": {"Ni 3d": {"electrons_per_atom": 8.8, "centre_eV": -2.35, "lower_mark_eV": -4.7, "upper_mark_eV": -0.7}, "Ge 4s": {"electrons_per_atom": 1.4, "centre_eV": -10.48, "lower_mark_eV": -12.2, "upper_mark_eV": -5.5}, "Ge 4p": {"electrons_per_atom": 3.2, "centre_eV": -5.13, "lower_mark_eV": -7.4, "upper_mark_eV": -2.4}, "B 2p": {"electrons_per_atom": 2.7, "centre_eV": -5.42, "lower_mark_eV": -9.1, "upper_mark_eV": -2.4}}, "states_at_the_fermi_level_per_eV_per_atom": 0.51, "mean_states_per_eV_per_atom_in_ranges_from_the_fermi_level": {"−1.5 to 0 eV": 1.22, "−0.3 to 0 eV": 0.53, "0 to 0.3 eV": 0.48, "0 to 1.5 eV": 0.38}, "shares_at_the_fermi_level_percent": {"Ni 3d": 74, "B 2p": 13, "Ge 4p": 5, "the rest": 7}, "states_at_the_fermi_level_per_eV_per_atom_of_its_element": {"Ni 3d": 0.57, "Ge 4s": 0.038, "Ge 4p": 0.46, "B 2p": 0.24}}, "structure": {"cell": {"a": 6.628, "b": 6.667, "c": 7.478}, "sites": [["Ni", "8l", 0, 0.1855, 0.2724], ["Ni", "8m", 0.3138, 0, 0.1744], ["Ni", "8n", 0.2158, 0.3175, 0], ["Ge", "2a", 0, 0, 0], ["B", "2c", 0.5, 0.5, 0], ["B", "4h", 0, 0.3459, 0.5], ["B", "4j", 0.5, 0, 0.3809]], "relaxed_in": "r²SCAN", "starting_structure": "a calculated one from the Alexandria database"}, "ground_state": {"method": "r²SCAN", "program": "our DFT code", "energy_above_hull_meV_per_atom": 35, "magnetic_order": "none"}, "notes_on_the_results": {"notes": ["Within 1.5 eV of the Fermi level the density of states, per eV and atom and averaged over about 0.1 eV, is highest (1.71) at −1.10 eV. Within 1.5 eV of the Fermi level it is lowest (0.27) at the upper end of that range."]}, "run_times": {"this_property": ["Our DFT code, r²SCAN single point with density of states (18 atoms, 8×8×8 k-mesh, 14×14×14 k-mesh for the density of states): 75 s on 16 vCPUs (AMD EPYC)."]}}